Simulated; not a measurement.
{"property": "core-level binding energies and their shifts (XPS)", "surface": "α-cristobalite SiO₂(101) with 4.9 single silanols per nm²", "species": "What this step leaves on the surface.", "step": "Co-reactant's ligand exchange, on α-cristobalite SiO₂(101) with 4.9 single silanols per nm²: first SbCl₃ binds at O–H and loses Cl as HCl; and in this step H₂O replaces the grafted group's Cl with OH, releasing HCl", "equation": "O–SbCl₂* + H₂O → O–SbCl(OH)* + HCl", "notation": "A star marks what is bound to the surface. The atoms before a grafted atom count the surface's hydrogens that its ligands have taken, and it may be bonded to more.", "molecules": ["SbCl₃, antimony trichloride", "H₂O, water", "HCl, hydrogen chloride"], "structure_from": "r²SCAN+rVV10 in our DFT code relaxed it, after a search with a learned potential. In that functional the step's energy is +0.31 eV, where a negative one is downhill. That doesn't show that the step occurs, and the product may have lower forms.", "series": ["Core levels after a step on α-cristobalite SiO₂(101) with 4.9 single silanols per nm²: first MCl₃ binds at O–H and loses Cl as HCl; and in this step H₂O replaces the grafted group's Cl with OH, releasing HCl, changing the central atom M", "Core levels after a step on α-cristobalite SiO₂(101) with 4.9 single silanols per nm²: first SbL₃ binds at O–H and loses L as HL; and in this step H₂O replaces the grafted group's L with OH, releasing HL, changing the ligand L", "Core levels after a step on α-cristobalite SiO₂(101) with 4.9 single silanols per nm²: first SbCl₃ binds at O–H and loses Cl as HCl; and in this step HY replaces the grafted group's Cl with Y, releasing HCl, changing the molecule HY"], "slab": "The slab was cut from the bulk crystal, with two sheets of tetrahedra. Its lowest layers are held at the bulk's places, and their cut bonds are capped with H. Its top was annealed with the learned potential PET-MAD-S 1.6, and r²SCAN+rVV10 then chose among several forms. Here its cell has 65 O, 32 Si, 16 H, Sb and Cl in all, on 1.63 nm², which makes 0.61 of the added species per nm².", "definition": "A binding energy is the energy that takes one electron out of that atom's core shell, with the other electrons relaxed and the nuclei held, as in the main line of an X-ray photoelectron spectrum (XPS). It counts from the clean face's vacuum level, with the substrate's own lines held where they are on the clean face, as spectra are aligned in practice. A measured spectrum counts from the sample's Fermi level, and so lies several eV lower, so it's the distances between the lines here, the substrate's included, that compare with one. A shift is this line less the other, so that a positive one is a higher binding energy. Its initial-state part is the change in the depth of the shell's Kohn–Sham level without a hole, and its final-state part is the rest, which is negative where the hole is better screened. Satellites, multiplets and vibrations are left out.", "method": "Plane-wave PAW DFT in VASP 6.6.1, in r²SCAN, HSE06 and PBEsol, all on that one structure, with a cutoff of 450 eV, real-space projectors, Gaussian smearing of 0.05 eV, the Γ point, and the Coulomb kernel cut off across the vacuum. The PAW files are O, Si_GW, H, Sb_d_GW and Cl_GW. Each energy is the difference of two self-consistent total energies, with and without the hole (ΔSCF). The hole is spherical and has no spin, and the rest of the core is frozen. The runs have no spin. The electron leaves the slab. Our own classical correction turns the thin slab, with a hole in every cell, into a thick solid with one hole. It treats the hole as a charge in a layered dielectric (after Komsa and Pasquarello, Phys. Rev. Lett. 110, 095505, 2013), whose permittivity is the slab's own answer to a field in r²SCAN. With a hole the bands' fillings are held, with few or no empty bands, so VASP's warnings of too few bands and of their order are expected. The energy is minimised until a step gains under 3 meV, or for at most 16 steps (twice, if those still gain over 30), in PBEsol from the ground state's orbitals, and then in each other functional from the last one's. That aims at the state which grows out of the ground state, though where the hole pulls an empty level down, electrons can drift into it. Charges are Bader's, from critic2, and count the hole's own. They're only a rough guide to a shift, since a hole makes its atom's basin swell, and the border between two atoms of one element moves easily. So a species' gain of Bader electrons overstates what the hole draws from the slab, most of all where its atom is bonded to the surface. A bond here is a distance within about 0.4 Å of the sum of two covalent radii.", "scale": "The calculation gives only differences, so each functional is made to match one measured line of each element, which no shift depends on: Sb 3d5/2 at 528.2 eV from the Fermi level in antimony (as given by the X-Ray Data Booklet), with HSE06 made to match r²SCAN on SbH3 gas instead; Cl 2p3/2 at 207.39 eV in HCl gas (as given by Beach, 1985); O 1s at 539.9 eV in H2O gas (as given by Ozaki et al., 2016); Si 2p3/2 at 107.1 eV in SiH4 gas (our estimate from the 107.3 eV that Ozaki et al., 2016 give for Si 2p, which we take for the doublet's centre). ", "known_errors": "Our lab check was on OH, water and small molecules on oxides, half of them on TiO₂. r²SCAN missed 14 measured shifts between two lines of one element in one sample by 0.30 eV on average, or 11% of their mean size (HSE06 by 0.31 eV and PBEsol by 0.29 eV), and by 1.1 at most, and had the right sign in 14 of the 14 of 0.2 eV or more. It missed 4 distances between lines of unlike elements by 0.34 eV on average, or 0.16% (HSE06 by 0.26 eV and PBEsol by 0.53 eV), and by 0.5 at most. That met our own marks. It had no case like this one, with such a species on this sort of substrate, so these values' errors may be larger. The scale of Sb is set in a metallic crystal, and carries over to other materials less well. On such scales r²SCAN's binding energies of gases were off from measurements by -0.1 to +0.1 eV for Sn, -1.2 to -0.3 eV for Ti, -1.1 to -0.3 eV for Cr, +0.3 to +0.4 eV for Fe and +0.2 to +0.9 eV for Co (at most 0.3%), and no other element was tested. A distance between such a line and another element's has that error too, and shifts between like compounds should be surer. On the molecules by which we chose the PAW files, r²SCAN's shifts differed on average from those of all-electron PySCF, whose whole core relaxes, by 0.01 eV for Sb (0%; 3 molecules; 0.03 eV in the final-state part alone), 0.09 eV for Cl (3%; 7 molecules; 0.03 eV in the final-state part alone), 0.03 eV for O (2%; 8 molecules; 0.05 eV in the final-state part alone) and 0.18 eV for Si (7%; 6 molecules; 0.11 eV in the final-state part alone). In tests on a few insulators and semiconductors, a line moved by 0.03 eV on average and 0.16 at most with the holes twice as far apart, at the same coverage (21 holes, in PBEsol); by 0.03 eV on average and 0.10 at most with a thicker slab (9 holes, in PBEsol); by 0.01 eV on average and 0.08 at most with a finer k-mesh (15 holes, in PBEsol); by 0.03 eV on average and 0.13 at most with a cutoff of 600 eV and exact projectors (9 holes, in r²SCAN). Between our thin slabs of one compound, the distance of the substrate's own lines from each other varies by up to about 0.4 eV (0.7 in SrTiO₃). No shift of a surface species from a free molecule was checked against measurements, and such a one also has the error of the face's vacuum level. The lines are for this coverage, and include the field of the species in the other cells. In three PBEsol tests outside metals, a quarter of the coverage moved a line by 0.14 to 0.37 eV, or 14 to 27% of the species' change to the vacuum level. A line also depends on its structure: bonds 0.02 Å shorter moved one molecule's Hf 4f by 0.22 eV.", "substrate": {"about": "Its own lines are of a hole on one atom near the clean slab's middle, which is only 4 Å under its outermost atoms, moved by their initial-state shifts to the mean of that element's atoms there.", "binding_energy_eV": {"Si 2p3/2": {"r²SCAN": 108.64, "HSE06": 108.69, "PBEsol": 108.4}, "O 1s": {"r²SCAN": 537.97, "HSE06": 537.95, "PBEsol": 537.94}}, "electronic_permittivity_in_the_slab's_middle_in_r²SCAN": 2.2, "change_of_the_vacuum_level_from_the_clean_face's_in_r²SCAN_eV": -0.11}, "lines": [{"line": "Sb 3d5/2", "atom": "Sb1", "which_is": "Sb in ClHOSb, bonded to O and Cl, and to O of the surface", "atoms_like_it_with_itself": 1, "bond_lengths_ang": {"O": [1.97], "Cl": [2.35], "surface O": [1.94]}, "height_over_the_clean_face's_outermost_heavy_atom_ang": 1.4, "doubt": "Its energy was slow to settle, probably as electrons drifted into a level that the hole pulls down. So every functional's value may include some or all of that transfer, and a measured line may be split, or lie higher. ", "binding_energy_eV": {"r²SCAN": 536.78, "HSE06": 536.92, "PBEsol": 536.68}, "in_r²SCAN": {"bader_charge_without_and_with_the_hole_e": [1.86, 2.23], "species'_gain_of_bader_electrons_with_the_hole": 0.24, "correction_for_the_hole's_images_already_included_eV": 2.2}}, {"line": "Cl 2p3/2", "atom": "Cl2", "which_is": "Cl in ClHOSb, bonded to Sb", "atoms_like_it_with_itself": 1, "bond_lengths_ang": {"Sb": [2.35]}, "height_over_the_clean_face's_outermost_heavy_atom_ang": 2.5, "doubt": "Its energy was slow to settle, probably as electrons drifted into a level that the hole pulls down. So every functional's value may include some or all of that transfer, and a measured line may be split, or lie higher. ", "binding_energy_eV": {"r²SCAN": 204.96, "HSE06": 204.96, "PBEsol": 204.99}, "in_r²SCAN": {"bader_charge_without_and_with_the_hole_e": [-0.57, 0.12], "species'_gain_of_bader_electrons_with_the_hole": 0.14, "correction_for_the_hole's_images_already_included_eV": 2.26}}, {"line": "O 1s", "atom": "O3", "which_is": "O in ClHOSb, bonded to H and Sb", "atoms_like_it_with_itself": 1, "bond_lengths_ang": {"H": [0.97], "Sb": [1.97]}, "hydrogen_bonds": ["accepted from O, 1.74 Å from the H", "donated to O, 2.25 Å from the H"], "height_over_the_clean_face's_outermost_heavy_atom_ang": 1.4, "doubt": "Its energy was slow to settle, probably as electrons drifted into a level that the hole pulls down. So every functional's value may include some or all of that transfer, and a measured line may be split, or lie higher. ", "binding_energy_eV": {"r²SCAN": 537.91, "HSE06": 537.88, "PBEsol": 537.94}, "shifts": [{"from": "the substrate's own line", "eV": {"r²SCAN": -0.06, "HSE06": -0.07, "PBEsol": 0.0}, "initial-state_part_in_r²SCAN_eV": 0.21, "final-state_part_in_r²SCAN_eV": -0.27}, {"from": "free H2O's O bonded to 2 H", "eV": {"r²SCAN": -1.99, "HSE06": -2.02, "PBEsol": -1.96}, "initial-state_part_in_r²SCAN_eV": 0.79, "final-state_part_in_r²SCAN_eV": -2.78}], "in_r²SCAN": {"bader_charge_without_and_with_the_hole_e": [-1.26, -0.8], "species'_gain_of_bader_electrons_with_the_hole": 0.16, "correction_for_the_hole's_images_already_included_eV": 2.19}}, {"line": "O 1s", "atom": "O4", "which_is": "surface O bonded to Si, and to Sb of the species", "atoms_like_it_with_itself": 1, "bond_lengths_ang": {"Si": [1.61], "species Sb": [1.94]}, "height_over_the_clean_face's_outermost_heavy_atom_ang": -0.4, "doubt": "Its energy was slow to settle, probably as electrons drifted into a level that the hole pulls down. So every functional's value may include some or all of that transfer, and a measured line may be split, or lie higher. ", "binding_energy_eV": {"r²SCAN": 537.2, "HSE06": 537.16, "PBEsol": 537.24}, "shifts": [{"from": "the substrate's own line", "eV": {"r²SCAN": -0.78, "HSE06": -0.79, "PBEsol": -0.71}, "initial-state_part_in_r²SCAN_eV": -0.16, "final-state_part_in_r²SCAN_eV": -0.62}], "in_r²SCAN": {"bader_charge_without_and_with_the_hole_e": [-1.46, -0.85], "correction_for_the_hole's_images_already_included_eV": 2.09}}], "agreement_of_the_functionals": {"shifts_whose_sign_they_agree_on": 2, "shifts_whose_sign_they_disagree_on": 0, "other_shifts_within_0.1_eV_of_zero_in_one_or_more": 1, "their_mean_span": "0.07 eV, or 8% of the shifts' mean size"}, "clean_face's_top_atoms'_binding_energies_in_r²SCAN_eV": ["O bonded to H and Si, 0.3 Å deep: 538.52", "O bonded to 2 Si, 1.3 Å deep: 538.13", "O bonded to 2 Si, 1.9 Å deep: 538.04", "O bonded to 2 Si, 2.9 Å deep: 537.98"], "structure": {"about": "In Å, with z along the outward normal. The atoms with lines are numbered, and the rest of the species and the slab's nearest atoms follow.", "cell_ang": [[12.857, 0.0, 0.0], [-2.052, 12.692, 0.0], [0.0, 0.0, 21.0]], "atoms": ["Sb1 0.00 0.00 0.00", "Cl2 -2.01 0.55 1.07", "O3 0.52 1.90 -0.02", "O4 -0.81 0.08 -1.76", "H 1.44 1.96 -0.31", "Si -0.88 -0.61 -3.21", "H -0.53 3.01 -0.84", "O 2.71 0.41 -1.34", "O -0.30 0.45 -4.29", "O -0.02 -1.98 -3.25", "O -2.39 -1.05 -3.59", "O -1.14 3.60 -1.32", "O 1.65 1.89 -3.16", "H 3.29 -0.30 -1.07", "Si 3.00 1.07 -2.82", "Si 0.47 1.87 -4.27", "O -3.70 1.16 -3.32"]}, "run_times": ["the ground state of a slab in VASP, in PBEsol and then r²SCAN and then HSE06, with its answer to a field (115 atoms): 2,961 s on 16 vCPUs (AMD EPYC).", "a core hole of a slab in VASP, in PBEsol and then r²SCAN and then HSE06, 4 runs (115 atoms): 1,239 to 2,031 s each on 16 vCPUs (AMD EPYC, Intel Xeon)."]}